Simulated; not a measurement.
{"formula": "CoAs2", "space_group": "P2_1/c", "property": "point defect", "of": {"defect": "interstitial H"}, "method": {"name": "HSE06 supercell at one k-point, with the atoms held where r²SCAN left them after a search in PBEsol, and corrected for its size", "program": "VASP 6.6.1, with our DFT code for the band gap and the permittivities, and pydefect 0.10.1 for the correction", "known_error": "Hydrogen's levels were 0.09 eV from measured ones on average in eight semiconductors."}, "notes": ["Charges from +1 to −1 were calculated, in a supercell of 72 atoms whose images lie 10.7 Å apart. There, at one mean-value k-point, away from Γ, VASP relaxed 13 defect structures with PBEsol, and then, with r²SCAN, the best at each charge that the defect held. A relaxation stops, often at its first step in the second functional, once it is predicted to gain under 4 meV more in the first or 8 meV in the second, and that gain is counted. One that runs out of steps may have up to 50 meV left. The size correction (after Kumagai and Oba) uses a static permittivity of 32 to 39 by axis, from our DFT code's perturbation theory with r²SCAN. That functional gives this crystal a direct gap of only 0.30 eV, so the permittivity is a rough one, from a coarse k-mesh that avoids the points of high symmetry.", "This method can miss carriers that trap themselves on low-spin Co in its oxides, so it may miss one on Co here, and a shallow level may in truth be deep.", "Only its likeliest places were calculated, so a lower one may have been missed. Only the nearest neighbours are listed, so longer bonds may be left out.", "A shallow level's depth isn't the hybrid's own, since the model takes its mass and permittivity from the study in r²SCAN. HSE06 may make the gap of a non-magnetic compound of Co far too wide, as it does pyrite's by over 1 eV, so levels may lie nearer one edge or both than is given."], "caution": "The crystal's structure or ground state is in some doubt; see the notes after the results.", "values": {"host_band_gap_eV": 0.28, "stable_charges": [1, 0], "transition_levels": [{"charges": "+1/0", "above_valence_band_eV": 0.28, "below_conduction_band_eV": 0.0, "kind": "shallow donor"}]}, "structure": {"cell": {"a": 5.886, "b": 5.847, "c": 5.937, "beta": 115.78}, "sites": [["Co", "4e", 0.2286, 0.0012, 0.2157], ["As", "4e", 0.1571, 0.1344, 0.8259], ["As", "4e", 0.3459, 0.6324, 0.1335]], "relaxed_in": "r²SCAN", "starting_structure": "a measured one from the Crystallography Open Database"}, "ground_state": {"method": "r²SCAN", "program": "our DFT code", "energy_above_hull_meV_per_atom": 0, "magnetic_order": "none"}, "notes_on_the_results": {"notes": ["VASP then ran HSE06 on two of the defect's structures and on the perfect cell, with the atoms held. Those are the states that were stable in r²SCAN or might become so, and the hybrid hasn't tested any other charge. The valence-band top is the perfect cell's highest level, moved by r²SCAN's step from its k-point to the true top, and the gap of 0.3 eV is HSE06's by our DFT code.", "As the Fermi level rises through the gap, the defect's charge goes from +1 to 0. (+1/0) is shallow: no deeper state of its electron was found, and a hydrogen-like model with a calculated band mass of 0.84 free-electron masses binds it by under 0.01 eV. No negative state was found to be stable in the gap.", "Counting from the valence-band top, the study from r²SCAN's energies, in the same gap, has (+1/0) shallow, under 0.01 eV from the conduction-band bottom by a hydrogen-like model.", "At a charge of +1, it has 1 Co at 1.47 Å.", "The remaining notes are on the crystal's structure and ground state.", "In r²SCAN, a gap as narrow as this crystal's is often half the real one, or less."]}, "run_times": {"this_property": ["Our DFT code, r²SCAN single point (12 atoms, 48 k-points): 10 s on 4 vCPUs (AMD EPYC).", "Our DFT code, HSE06 single point with band energies, 2 runs (12 atoms, 96 k-points): 3.5 min (bands at 5 k-points) and 4.3 min (bands at 7 k-points) on 16 vCPUs (AMD EPYC).", "Our DFT code, r²SCAN single point with band energies (12 atoms, 5×5×5 k-mesh, bands at 4 k-points): 11 s on 4 vCPUs (AMD EPYC).", "Our DFT code, r²SCAN DFPT permittivity and Born charges with their ground state (12 atoms, 48 k-points): 5.2 min on 16 vCPUs (AMD EPYC).", "Our DFT code, r²SCAN DFPT Γ-point phonons with their ground state (12 atoms, 48 k-points): 21 min on 16 vCPUs (AMD EPYC).", "pydefect, finite-size charge corrections, 14 runs: 2 s each on 4 vCPUs (Intel Xeon), summing to 28 s.", "Its runs, timed or not, include those on the perfect crystal, and the semilocal search for the defect's structures."]}}